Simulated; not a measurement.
{"material": "amorphous Si₉₀Mg₁₀ oxynitride with 25% N", "nominal_atomic_percent": {"Mg": 3.72, "N": 15.7, "O": 47.11, "Si": 33.47}, "how_its_cells_were_made": "The learned potential PET-MAD-S 1.6 cooled 6 melts of about 102 atoms (starting temperature 3900 to 4400 K) at 86 to 97 K/ps, with its pressure corrected to DFT's, to 45% of their starting temperature, and then to 300 K in a few ps. VASP, in r²SCAN+rVV10 without spin, then relaxed each glass's atoms and volume at 0 K. Springs kept the hot anions from pairing. So fast a quench leaves more disorder than a real glass has, and the composition may really crystallise or unmix.", "cell": "Number 4 of 6. One cell's values scatter about the glass's.", "atoms_in_the_cell": {"Mg": 4, "N": 16, "O": 48, "Si": 34}, "structure": {"method": "A learned potential's quench, last relaxed in r²SCAN+rVV10 by our DFT code.", "cubic_cell_side_angstrom": 11.113, "positions_angstrom": {"Mg": [[4.23, 0.64, 1.03], [5.94, 5.14, 10.75], [2.01, 9.09, 9.32], [8.9, 10.29, 6.62]], "N": [[1.79, 6.77, 2.25], [4.49, 5.94, 9.58], [7.97, 5.59, 7.05], [2.49, 8.27, 11.1], [10.79, 11.03, 11.06], [10.98, 1.67, 1.78], [2.28, 9.89, 6.7], [0.6, 2.64, 4.79], [2.28, 0.15, 1.22], [10.61, 0.6, 6.41], [9.31, 8.63, 0.31], [7.79, 4.3, 4.92], [8.97, 10.69, 1.73], [0.42, 9.29, 2.21], [6.19, 2.06, 5.07], [2.24, 1.33, 6.71]], "O": [[6.11, 1.36, 0.69], [4.41, 0.13, 5.25], [2.52, 6.95, 6.4], [9.12, 7.14, 9.09], [9.02, 1.91, 4.66], [3.82, 6.68, 4.11], [7.24, 10.44, 10.71], [6.09, 4.01, 1.07], [9.22, 10.61, 8.66], [7.14, 10.7, 5.74], [3.75, 4.77, 2.47], [5.15, 8.44, 10.44], [8.57, 1.66, 11.08], [2.28, 5.48, 0.02], [3.53, 3.0, 5.21], [2.08, 2.77, 2.67], [4.71, 2.27, 2.53], [4.51, 11.01, 7.81], [0.1, 6.56, 6.96], [7.45, 2.47, 2.76], [9.91, 3.49, 6.52], [6.49, 1.31, 9.2], [3.68, 8.28, 8.36], [1.73, 4.31, 6.59], [6.45, 7.4, 8.4], [0.89, 10.9, 8.64], [1.38, 1.95, 10.45], [1.84, 6.0, 8.67], [0.07, 6.82, 11.05], [4.86, 2.42, 7.46], [6.05, 11.04, 3.26], [5.49, 8.58, 3.69], [1.32, 0.39, 3.68], [6.96, 8.89, 1.72], [4.51, 8.46, 5.98], [3.48, 2.93, 0.53], [6.3, 6.68, 5.16], [2.51, 9.17, 3.38], [0.52, 7.7, 4.55], [7.47, 5.3, 9.75], [5.39, 4.51, 6.17], [9.83, 5.93, 5.06], [11.09, 8.83, 9.49], [9.65, 8.56, 6.1], [4.58, 9.77, 1.43], [2.92, 3.76, 9.22], [4.41, 7.12, 1.54], [3.94, 1.36, 9.8]], "Si": [[1.23, 8.09, 3.19], [5.0, 2.97, 5.93], [5.02, 7.54, 4.76], [1.6, 6.89, 0.51], [7.99, 9.61, 0.76], [1.0, 0.14, 6.99], [6.18, 2.64, 1.79], [10.09, 7.7, 10.21], [2.87, 2.53, 10.21], [0.85, 1.91, 3.27], [9.09, 4.8, 5.96], [6.76, 5.31, 5.85], [10.32, 9.71, 1.19], [4.07, 8.38, 0.54], [4.99, 7.46, 9.12], [3.42, 6.33, 2.59], [5.01, 1.25, 8.54], [7.75, 6.32, 8.59], [7.17, 0.93, 10.61], [0.98, 0.96, 0.55], [3.46, 0.07, 6.54], [1.75, 10.39, 2.58], [9.61, 0.97, 1.02], [6.03, 0.32, 4.91], [10.59, 10.43, 9.36], [2.02, 2.86, 5.84], [5.79, 9.61, 2.57], [2.95, 5.34, 9.65], [3.14, 8.38, 6.78], [7.63, 2.71, 4.38], [10.48, 7.31, 5.67], [10.3, 2.09, 5.68], [1.53, 5.85, 7.1], [3.47, 3.26, 2.12]]}}, "density": {"method": "The volume that VASP's r²SCAN+rVV10 gave after the learned potential's quench.", "known_error": "It was 4% from the measured density (root mean square) in 45 oxide glasses and dense films.", "g_per_cm3": 2.47}, "thermal_conductivity": {"method": "Calculated by the harmonic theory of Allen and Feldman, in r²SCAN+rVV10 without spin, by our plane-wave PAW DFT code. That relaxed the cell's atoms again at its volume, to 0.003 eV/Å, and found its force constants by perturbation theory, at 500 eV and Γ. They were interpolated to 4×4×4 wavevectors, with the long-ranged forces of the Born charges. A mode's diffusivity sums its couplings to the others by the heat flux, and we gave that sum's delta function a Gaussian's standard deviation of 1.5 meV, which is four spacings of the lower half of the modes. The modes have Bose–Einstein statistics, and the structure is frozen at every temperature. Anharmonicity, the long free paths of sound waves, any electrons' heat and a film's interfaces are left out.", "known_error": "It usually reads low, and it failed its check on films. For about 55 bulk oxide glasses at room temperature, it gave a median 0.8 of the measured value, and 0.65 to 1.1 for eight in ten. About a quarter of those were measured as diffusivities, which we multiplied by our own heat capacities. For 19 oxide and nitride films the median was 0.8 too, but that range was 0.5 to 1.6, and it predicted the changes between one laboratory's films no better than assuming none. In–Zn and In–Ga–Zn oxides read 0.45 to 0.75, and no oxide of Hf or Zr could be checked. Other temperatures are nearly unchecked, and the cold values can be much lower still, as Si₃N₄'s was at 100 K.", "at_300_k_w_per_m_k": 0.94, "along_x_y_and_z_at_300_k_w_per_m_k": [1.0, 0.913, 0.906], "by_temperature_w_per_m_k": {"100 K": 0.416, "150 K": 0.613, "200 K": 0.755, "250 K": 0.86, "300 K": 0.94, "400 K": 1.05, "500 K": 1.12, "600 K": 1.16}}, "dielectric_response": {"method": "Perturbation theory in r²SCAN+rVV10 by our DFT code, on a shifted 2×2×2 mesh, with the ions' part from the harmonic modes at Γ. One soft mode can dominate that part in a cell.", "known_error": "These weren't themselves checked against measurements. In 356 oxide cells both constants were a median 2% above those of a method in VASP, whose static constant erred by about 25% against measured oxides. That one was 1.6 to 1.8 times too high for five of nine films with much La or Zr, and only 0.4 to 0.6 of the four highest measured constants, those of Nb₂O₅, SrTa₂O₆, LaLuO₃ and a bismuth borate.", "electronic_dielectric_constant": 2.58, "static_dielectric_constant": 5.3, "mean_born_charges_e": {"Mg": 2.03, "N": -1.99, "O": -1.72, "Si": 3.13}}, "run_times": ["r²SCAN+rVV10 relaxation, perturbation theory with a field and Allen–Feldman sums in our DFT code (102 atoms): 446 s on 16 vCPUs (AMD EPYC)."]}